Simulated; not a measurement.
{"formula": "Li2Cd2SbP", "space_group": "R3m", "property": "band gap", "method": {"name": "HSE06, without phonons or spin–orbit coupling, but for the values that name the coupling", "program": "dft", "known_error": "In our tests on 27 semiconductors to which it gave under 1 eV, HSE06 missed the measured gap by 0.2 eV on average."}, "notes": ["The change that spin–orbit coupling makes to the gap is from HSE06 made self-consistent with it.", "The gap with the coupling is the one to compare with measurement.", "In our tests on 16 gaps under 4 eV, HSE06 with the coupling was 0.2 eV narrower than measured on average, and it can be 1 eV narrower in an ionic crystal."], "caution": "Some of these results are doubtful; see the notes after them.", "values": {"band_gap_eV": 0.38, "gap_type": "direct", "valence_top_at": "Γ", "conduction_bottom_at": "Γ", "least_direct_gap_eV": 0.38, "band_gap_with_spin_orbit_eV": 0.17, "least_direct_gap_with_spin_orbit_eV": 0.17}, "structure": {"cell": {"a": 4.525, "c": 22.137}, "sites": [["Li", "3a", 0, 0, 0], ["Li", "3a", 0, 0, 0.488], ["Cd", "3a", 0, 0, 0.2368], ["Cd", "3a", 0, 0, 0.7484], ["Sb", "3a", 0, 0, 0.6185], ["P", "3a", 0, 0, 0.1179]], "relaxed_in": "r²SCAN", "starting_structure": "a calculated one, made by putting other elements into a structure from the Materials Project or the Crystallography Open Database and relaxing it with the learned potential PET-OMat"}, "ground_state": {"method": "r²SCAN", "program": "dft", "energy_above_hull_meV_per_atom": 35, "band_gap_eV": 0.15, "band_gap_with_spin_orbit_eV": 0.0, "magnetic_order": "none"}, "notes_on_the_results": {"notes": ["In so narrow a gap the coupling may have inverted the bands, which this calculation doesn't check."]}, "run_times": {"this_property": ["HSE06 single point with band energies, 3 runs (6 atoms, 108 k-points): from 11 s (bands at 1 k-point) to 33 s (bands at 3 k-points) on 16 vCPUs, summing to 56 s.", "HSE06+SOC single point (6 atoms, 108 k-points): 2.0 min on 16 vCPUs (Intel Xeon).", "HSE06+SOC single point with band energies, 2 runs (6 atoms, 108 k-points, bands at 3 k-points): 2.4 to 6.7 min each on 16 vCPUs (Intel Xeon).", "Together these used 3.2 vCPU-hours."]}}